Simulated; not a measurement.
{"step": "MoO3* → MoO2* + O*", "face": "Mo(111)", "about": "Part of a network of reactions for the thermal atomic layer deposition of Mo on itself. The slab was cut from the crystal at rev-vdW-DF2's lattice (a = 3.149 Å), and is 9.7 Å thick, with its lowest 50% of atoms held. In rev-vdW-DF2 its surface energy is 8% above that of the lowest face that was tried, (110). In rev-vdW-DF2's tests of this slab with Cl, CO and an adatom, a finer k-mesh than the energies' moved an energy of adsorption by up to 0.03 eV (1.5%), a wider cell (where the site was the same) by 0.010 eV (0.6%), and more held layers by 0.06 eV (3.7%), where the percentages are of those energies' mean size.", "method": "Plane-wave PAW DFT in our DFT code. rev-vdW-DF2 made the structures and vibrations, from starts that learned potentials proposed, and r²SCAN+rVV10, optB88-vdW and RPBE are single points on those structures. optB88-vdW is close kin to rev-vdW-DF2, so their agreement shows little, and RPBE has no dispersion, so it binds large fragments too weakly. A star marks what is adsorbed. Each fragment is alone in its cell on a clean face, where a film that grows is crowded and rough. Energies are electronic, with no zero-point energy unless they say so. The slab is Mo84, with its lowest 42 atoms held, in a cell of 1.20 nm² by 25 Å, with a dipole correction. Its k-mesh is 2×2 shifted for structures and 3×3 shifted for energies, which are extrapolated from a Gaussian smearing of 0.2 eV. Each energy had a search for lower electronic states. rev-vdW-DF2's also tested for a magnet, and the other methods have spin only where it found one. Wavenumbers are with the slab held still, so by the reduced mass the stretch of a bond to one of its atoms is too low, by up to about half where that atom is much the lighter. Reactants and products are each at their lowest found, and apart, from runs that aren't among those timed here. Free molecules and solids were relaxed in rev-vdW-DF2 too, in cells and meshes of their own, and each method has one cutoff for them and the slab. Atoms count as bonded within 1.22 times the sum of their covalent radii plus 0.1 Å, and hollows of different stacking aren't told apart.", "search": "The learned potential PET-MAD began 18 scans and 40 guesses with the bonds half made, and refined the lowest, which it also tried at 24 other places. Another learned potential climbed from 32 copies of the lowest tops. DFT tried 2 of the lowest paths, and a lower one may exist. Moves between sites and conformers are taken to be faster than the step. One calculator jumped between all these structures, which is the likely cause of any warning on its trajectory's energy.", "known_errors": ["Against 15 barriers of small molecules on Ru, Rh, Ir and NiAl, derived from measurements (three are those of functionals that match molecular beams, one of them RPBE), the mean absolute error was 0.41 eV (46% of the mean size) in rev-vdW-DF2, 0.50 (55%) in r²SCAN+rVV10, 0.35 (39%) in optB88-vdW and 0.16 (18%) in RPBE. On average rev-vdW-DF2 put the 7 from the gas 0.56 eV (77%) too low, the 5 splittings on the surface 0.29 eV (31%) too low and the 3 recombinations 0.28 eV (22%) too high. In rev-vdW-DF2, 29 differences between them of over 0.2 eV (0.87 on average) were 58% off, and 86% had the right sign. So rev-vdW-DF2 missed our pass mark (0.2 eV and 25%, with differences under 50% off and 85% right in sign). RPBE met it. Trends between faces are barely tested. No measured case had a halogen, a precursor or a large ligand, or was on Mo or a silicide.", "In all 26 whole reactions that were checked against tabulated enthalpies (of metal halides, carbonyls and RuO₄), all four methods put the way from the gaseous precursor to the film too far uphill, by a mean 1.6 to 1.9 eV a molecule (47% to 57% of the mean size). Their spread doesn't show this error, and how it's shared among the steps is unknown.", "A random 162 steps were searched again on PET-MAD alone, about three times as hard and from another seed. In rev-vdW-DF2 its top was over 0.1 eV lower (about 14% of a typical barrier) in 24, and that much higher in 11. Only 10 of the lower ones were converged saddles that lead to the products, and those were at most 0.5 eV lower.", "As a test of the program alone, VASP made r²SCAN+rVV10 single points on the same structures for 1099 steps of smaller fragments without spin. Its barriers differed from our DFT code's by a mean 0.004 eV (0.6% of their mean size), and by at most 0.03."], "outcome": "The top is a saddle that was converged on DFT's forces, with a negative curvature along its mode. DFT relaxations from its two sides gave the structures before and after it. Those could stop at 0.05 eV/Å, so either may be a shelf and no true minimum.", "top_above_the_reactants_eV": {"rev-vdW-DF2": 0.69, "r²SCAN+rVV10": 0.75, "optB88-vdW": 0.78, "RPBE": 0.93, "range": "0.24 eV, 30% of their mean size (0.09 eV without RPBE)"}, "top_above_the_free_molecule_eV": {"rev-vdW-DF2": -7.05, "r²SCAN+rVV10": -7.61, "optB88-vdW": -7.0, "RPBE": -5.63, "range": "1.98 eV, 29% of their mean size (0.61 eV without RPBE)", "signs": "agree"}, "reaction_energy_eV": {"rev-vdW-DF2": 0.24, "r²SCAN+rVV10": 0.2, "optB88-vdW": 0.38, "RPBE": 0.85, "range": "0.65 eV, 156% of their mean size (0.18 eV without RPBE)", "signs": "agree"}, "rates": {"about": "By transition-state theory, at kT/h over the highest in free energy of the top and the two sides, with no tunnelling, diffusion or count of equivalent paths. Where two fragments meet, a constant is per site, and is to be multiplied by both coverages. The adsorbate's atoms vibrate harmonically on a rigid slab, with imaginary modes and those under 50 cm⁻¹ raised to that, which understates the entropy of what is loosely bound.", "°C": [200, 300, 400], "forward": {"rev-vdW-DF2_zero_point_change_to_the_top_eV": -0.03, "rev-vdW-DF2_prefactor_over_the_top_at_300_°C_per_s": "7.0e+12", "log10_rate_constant_per_s": {"rev-vdW-DF2": [5.8, 7.0, 7.9], "r²SCAN+rVV10": [5.2, 6.6, 7.5], "optB88-vdW": [4.8, 6.2, 7.3], "RPBE": [3.2, 4.9, 6.1], "range": [2.6, 2.1, 1.8], "range_without_RPBE": [1.0, 0.8, 0.6]}}, "backward": {"rev-vdW-DF2_zero_point_change_to_the_top_eV": 0.0, "rev-vdW-DF2_prefactor_over_the_top_at_300_°C_per_s": "7.3e+12", "log10_rate_constant_per_s": {"rev-vdW-DF2": [8.1, 8.9, 9.5], "r²SCAN+rVV10": [7.1, 8.1, 8.8], "optB88-vdW": [8.6, 9.3, 9.9], "RPBE": [12.0, 12.2, 12.3], "range": [4.9, 4.1, 3.5], "range_without_RPBE": [1.5, 1.2, 1.1]}}, "from_the_gas": {"about": "Of an ideal gas that is trapped at every collision, and then either leaves or takes this step, on 15 sites a nm².", "collisions_per_site_and_s_at_10_Pa": [6700.0, 6100.0, 5600.0], "log10_chance_per_collision": {"rev-vdW-DF2": [0.0, 0.0, 0.0], "r²SCAN+rVV10": [0.0, 0.0, 0.0], "optB88-vdW": [0.0, 0.0, 0.0], "RPBE": [0.0, 0.0, 0.0], "range": [0.0, 0.0, 0.0], "range_without_RPBE": [0.0, 0.0, 0.0]}}}, "in_rev-vdW-DF2": {"apart": {"MoO3*": "Mo to 4 Mo; O to 1 Mo (×3)", "MoO2*": "Mo to 7 Mo; O to 2 Mo (×2)", "O*": "O to 4 Mo"}, "along_the_path": {"before": {"eV_against_the_top_on_the_structures_mesh": -0.47, "parting_Mo1–O4_Å": 2.05, "bonded": "Mo to 7 Mo; O to 2 Mo (×2); O to 1 Mo"}, "top": {"eV_against_the_top_on_the_structures_mesh": 0.0, "parting_Mo1–O4_Å": 3.49, "bonded": "Mo to 7 Mo; O to 2 Mo (×2); O to 1 Mo"}, "after": {"eV_against_the_top_on_the_structures_mesh": -0.63, "parting_Mo1–O4_Å": 4.08, "bonded": "Mo to 7 Mo; O to 2 Mo (×3)"}}, "at_the_top": {"bonds_to_the_slab_Å": {"Mo1–Mo(s)": [2.47, 2.65, 2.84, 2.85, 2.94, 2.94, 3.19], "O2–Mo(s)": [2.04, 2.14], "O3–Mo(s)": [2.04, 2.13], "O4–Mo(s)": [1.73]}, "own_bonds_Å": {"Mo1–O2": 1.99, "Mo1–O3": 1.99}, "bader_charge_e": -2.33, "bader_charges_e": {"Mo1": 0.7, "O2": -1.09, "O3": -1.09, "O4": -0.86}, "work_function_eV": {"clean": 4.27, "with_it": 4.71}, "d_band_centre_of_the_bonded_atoms_when_clean_eV": -0.17, "largest_move_of_a_slab_atom_Å": 0.38, "wavenumbers_cm-1": "73i 132 143 151 205 278 290 389 402 538 552 815", "structure_Å": "Mo1 0.00 0.00 0.91; O2 -1.54 1.20 1.27; O3 1.42 -1.35 1.26; O4 -2.19 -2.54 1.87; Mo(s) 0.10 0.11 -1.56; Mo(s) 1.81 2.08 -0.69; Mo(s) -2.46 0.64 -0.58; Mo(s) 0.98 -2.33 -0.58; Mo(s) -1.69 -1.95 0.32; Mo(s) -0.70 2.62 0.06; Mo(s) 2.70 -0.30 0.07"}}, "notes": ["No barrier was sought between the gas and its adsorbed state."], "run_times": ["a search for a fragment's poses with the learned potential PET-MAD (88 atoms): 417 s on 16 vCPUs (Intel Xeon).", "a search for a step's saddles with the learned potential PET-MAD (88 atoms): 543 s on 16 vCPUs (Intel Xeon).", "rev-vdW-DF2 search for a saddle and its ends in our DFT code, with the learned potential PET-MAD choosing the steps (88 atoms): 1,249 s on 16 vCPUs (AMD EPYC).", "rev-vdW-DF2 relaxation of a slab in our DFT code (84 atoms): 71 s on 16 vCPUs (Intel Xeon).", "rev-vdW-DF2 single point on a slab in our DFT code, with a search for lower electronic states, 3 runs (84 to 88 atoms): 55 to 1,418 s each on 16 vCPUs (AMD EPYC, Intel Xeon).", "r²SCAN+rVV10 single point on a slab in our DFT code, with a search for lower electronic states, 2 runs (84 to 88 atoms): 183 to 320 s each on 16 vCPUs (AMD EPYC).", "optB88-vdW single point on a slab in our DFT code, with a search for lower electronic states, 2 runs (84 to 88 atoms): 81 to 89 s each on 16 vCPUs (AMD EPYC, Intel Xeon).", "RPBE single point on a slab in our DFT code, with a search for lower electronic states, 2 runs (84 to 88 atoms): 157 to 168 s each on 16 vCPUs (Intel Xeon).", "searches for saddles and their ends with a learned potential, and not DFT (88 atoms): 25 s on one shared H100.", "rev-vdW-DF2 force constants of an adsorbate by finite differences in our DFT code (88 atoms): 798 s on 16 vCPUs (Intel Xeon)."]}